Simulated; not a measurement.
{"series": "Wet etching of GeH(SiH₃)F–H, with 3 further water molecules", "what_changes": "the etchant", "about": "These values are gathered from the members' own records, and the series may have further members that aren't given here. A pair of members is compared in the methods that have both. The methods disagree on it if two put it in opposite orders, each by more than any stated margin, and it's otherwise too close to tell if one is within that margin. Signs are counted likewise. A percentage is null where the mean size is within the margin. Agreement between methods doesn't show that they're right.", "quantities": [{"quantity": "the free-energy barrier at 25 °C, in kJ/mol, as the largest rise from the separate reactants, their complex or an intermediate", "methods_and_checks": ["Each cluster is a free molecule, whose name gives the bond that breaks after a dash, or as atoms 1 and 2 of its SMILES, and one step's rate isn't a film's etch rate. The functionals' values are def2-TZVPD single points by PySCF 2.15.1, in SMD water unless another continuum is named, on B3LYP-D4's structures, which a learned potential proposed, and with B3LYP-D4's vibrations. Any CCSD(T) is Psi4 1.11's DLPNO, with MP2's correction to the basis limit and ωB97M-V's solvation. The separate reactants are the cluster alone, and the etchant with its waters, each at 1 mol/L but for water, which is pure. Every method's barrier is along the path whose top is the lowest found by ωB97M-V, though it may start from a minimum beside that path, and every method's highest free energy is on that same path, which needn't be the lowest by the other methods. These calculations missed their check against measurements. ωB97M-V's barriers are 13 kJ/mol (17%) off on average for molecules in water, and order 49 of 53 clearly different pairs rightly, but its differences are about as far off as the measured ones are large. Against films' etch rates it's 27 kJ/mol (30%) off for Si, Ge and their compounds, and 44 (54%) too low for metals' oxides. It orders only 24 of 35 clear pairs of films rightly, and wrongly makes nitride faster than silica in dilute HF, and Ge slower than Si in H₂O₂.", {"for": ["OH⁻"], "about": "Water's own path also runs in such a bath, so a barrier above water's doesn't mean that this etchant slows the step."}, {"for": ["H₂O₂, as an oxidant", "HO₂⁻, as an oxidant", "peracetic acid, as an oxidant"], "about": "In our oxidations by peroxides, ωB97M-V is on average 14 kJ/mol (about 12% of the barrier) above CCSD(T) at 100 highest saddles whose O–O is over 1.7 Å, by up to 49, but on average level with it at 292 shorter ones. So a barrier with a long O–O is probably too high, and its choice between two mechanisms with unlike O–O lengths is unreliable."}, {"for": ["H₂O₂, as an oxidant", "HO₂⁻, as an oxidant", "peracetic acid, as an oxidant"], "about": "The products' complex is the lowest oxidised form that was found, which may lie further steps beyond the last saddle."}], "members": [{"member": "water", "note": "Associative.", "ωB97M-V": 137.7, "PBE0-D3(BJ)": 123.9, "r²SCAN-D4": 110.9, "LC-ωPBE-D3(BJ)": 136.9, "CCSD(T)": 156.0, "ωB97M-V in C-PCM": 142.4}, {"member": "OH⁻", "note": "Associative.", "ωB97M-V": 98.7, "PBE0-D3(BJ)": 88.7, "r²SCAN-D4": 87.0, "LC-ωPBE-D3(BJ)": 101.7, "CCSD(T)": 98.7, "ωB97M-V in C-PCM": 104.2}, {"member": "HF", "note": "Associative.", "ωB97M-V": 125.9, "PBE0-D3(BJ)": 117.1, "r²SCAN-D4": 102.8, "LC-ωPBE-D3(BJ)": 128.7, "CCSD(T)": 146.5, "ωB97M-V in C-PCM": 131.6}, {"member": "HF₂⁻", "note": "Associative.", "ωB97M-V": 126.7, "PBE0-D3(BJ)": 121.9, "r²SCAN-D4": 105.4, "LC-ωPBE-D3(BJ)": 136.3, "CCSD(T)": 146.8, "ωB97M-V in C-PCM": 123.9}, {"member": "H₂O₂, as an oxidant", "note": "Oxidation in several steps. Its record lists a doubt.", "ωB97M-V": 140.9, "PBE0-D3(BJ)": 127.1, "r²SCAN-D4": 96.8, "LC-ωPBE-D3(BJ)": 161.4, "CCSD(T)": 148.2, "ωB97M-V in C-PCM": 141.8}, {"member": "HO₂⁻, as an oxidant", "note": "Oxidation in several steps.", "ωB97M-V": 122.6, "PBE0-D3(BJ)": 101.3, "r²SCAN-D4": 69.6, "LC-ωPBE-D3(BJ)": 146.3, "CCSD(T)": 105.1, "ωB97M-V in C-PCM": 122.7}, {"member": "peracetic acid, as an oxidant", "note": "Oxidation in several steps. Its record lists a doubt.", "ωB97M-V": 130.1, "PBE0-D3(BJ)": 102.0, "r²SCAN-D4": 61.7, "LC-ωPBE-D3(BJ)": 153.5, "ωB97M-V in C-PCM": 133.0}], "agreement": {"margin": 4.0, "all methods": {"on_each_member's_sign": {"agree": 7, "disagree": 0}, "on_each_pair's_order": {"agree": 7, "disagree": 13, "too_close_to_tell": 1}}, "PBE0-D3(BJ) against ωB97M-V": {"on_each_member's_sign": {"agree": 7, "disagree": 0}, "on_each_pair's_order": {"agree": 14, "disagree": 1, "too_close_to_tell": 6}, "mean_difference": -14.4, "mean_absolute_difference_as_percent_of_the_mean_size": 11.4, "mean_absolute_difference_in_changes_between_members_as_percent_of_their_mean_size": 61.3}, "r²SCAN-D4 against ωB97M-V": {"on_each_member's_sign": {"agree": 7, "disagree": 0}, "on_each_pair's_order": {"agree": 11, "disagree": 6, "too_close_to_tell": 4}, "mean_difference": -35.5, "mean_absolute_difference_as_percent_of_the_mean_size": 28.1, "mean_absolute_difference_in_changes_between_members_as_percent_of_their_mean_size": 158.1}, "LC-ωPBE-D3(BJ) against ωB97M-V": {"on_each_member's_sign": {"agree": 7, "disagree": 0}, "on_each_pair's_order": {"agree": 13, "disagree": 3, "too_close_to_tell": 5}, "mean_difference": 11.7, "mean_absolute_difference_as_percent_of_the_mean_size": 9.5, "mean_absolute_difference_in_changes_between_members_as_percent_of_their_mean_size": 82.1}, "ωB97M-V in C-PCM against ωB97M-V": {"on_each_member's_sign": {"agree": 7, "disagree": 0}, "on_each_pair's_order": {"agree": 15, "disagree": 0, "too_close_to_tell": 6}, "mean_difference": 2.43, "mean_absolute_difference_as_percent_of_the_mean_size": 2.6, "mean_absolute_difference_in_changes_between_members_as_percent_of_their_mean_size": 24.9}, "CCSD(T) against ωB97M-V": {"on_each_member's_sign": {"agree": 6, "disagree": 0}, "on_each_pair's_order": {"agree": 10, "disagree": 0, "too_close_to_tell": 5}, "mean_difference": 8.13, "mean_absolute_difference_as_percent_of_the_mean_size": 11.1, "mean_absolute_difference_in_changes_between_members_as_percent_of_their_mean_size": 101.8}}}, {"quantity": "the path's highest free energy above the separate reactants at 25 °C, in kJ/mol", "methods_and_checks": ["Each cluster is a free molecule, whose name gives the bond that breaks after a dash, or as atoms 1 and 2 of its SMILES, and one step's rate isn't a film's etch rate. The functionals' values are def2-TZVPD single points by PySCF 2.15.1, in SMD water unless another continuum is named, on B3LYP-D4's structures, which a learned potential proposed, and with B3LYP-D4's vibrations. Any CCSD(T) is Psi4 1.11's DLPNO, with MP2's correction to the basis limit and ωB97M-V's solvation. The separate reactants are the cluster alone, and the etchant with its waters, each at 1 mol/L but for water, which is pure. Every method's barrier is along the path whose top is the lowest found by ωB97M-V, though it may start from a minimum beside that path, and every method's highest free energy is on that same path, which needn't be the lowest by the other methods. These calculations missed their check against measurements. ωB97M-V's barriers are 13 kJ/mol (17%) off on average for molecules in water, and order 49 of 53 clearly different pairs rightly, but its differences are about as far off as the measured ones are large. Against films' etch rates it's 27 kJ/mol (30%) off for Si, Ge and their compounds, and 44 (54%) too low for metals' oxides. It orders only 24 of 35 clear pairs of films rightly, and wrongly makes nitride faster than silica in dilute HF, and Ge slower than Si in H₂O₂.", {"for": ["OH⁻"], "about": "Water's own path also runs in such a bath, so a barrier above water's doesn't mean that this etchant slows the step."}, {"for": ["H₂O₂, as an oxidant", "HO₂⁻, as an oxidant", "peracetic acid, as an oxidant"], "about": "In our oxidations by peroxides, ωB97M-V is on average 14 kJ/mol (about 12% of the barrier) above CCSD(T) at 100 highest saddles whose O–O is over 1.7 Å, by up to 49, but on average level with it at 292 shorter ones. So a barrier with a long O–O is probably too high, and its choice between two mechanisms with unlike O–O lengths is unreliable."}, {"for": ["H₂O₂, as an oxidant", "HO₂⁻, as an oxidant", "peracetic acid, as an oxidant"], "about": "The products' complex is the lowest oxidised form that was found, which may lie further steps beyond the last saddle."}], "members": [{"member": "water", "ωB97M-V": 137.7, "PBE0-D3(BJ)": 123.9, "r²SCAN-D4": 110.9, "LC-ωPBE-D3(BJ)": 136.9, "CCSD(T)": 156.0, "ωB97M-V in C-PCM": 142.4}, {"member": "OH⁻", "ωB97M-V": 88.8, "PBE0-D3(BJ)": 86.0, "r²SCAN-D4": 78.7, "LC-ωPBE-D3(BJ)": 96.8, "CCSD(T)": 96.9, "ωB97M-V in C-PCM": 87.8}, {"member": "HF", "ωB97M-V": 125.9, "PBE0-D3(BJ)": 117.1, "r²SCAN-D4": 102.8, "LC-ωPBE-D3(BJ)": 128.7, "CCSD(T)": 146.5, "ωB97M-V in C-PCM": 131.6}, {"member": "HF₂⁻", "ωB97M-V": 126.7, "PBE0-D3(BJ)": 121.9, "r²SCAN-D4": 105.4, "LC-ωPBE-D3(BJ)": 136.3, "CCSD(T)": 146.8, "ωB97M-V in C-PCM": 123.9}, {"member": "H₂O₂, as an oxidant", "ωB97M-V": 140.9, "PBE0-D3(BJ)": 127.1, "r²SCAN-D4": 96.8, "LC-ωPBE-D3(BJ)": 161.4, "CCSD(T)": 148.2, "ωB97M-V in C-PCM": 141.8}, {"member": "HO₂⁻, as an oxidant", "ωB97M-V": 116.8, "PBE0-D3(BJ)": 100.8, "r²SCAN-D4": 62.7, "LC-ωPBE-D3(BJ)": 145.7, "CCSD(T)": 105.1, "ωB97M-V in C-PCM": 110.4}, {"member": "peracetic acid, as an oxidant", "ωB97M-V": 130.1, "PBE0-D3(BJ)": 102.0, "r²SCAN-D4": 61.7, "LC-ωPBE-D3(BJ)": 153.5, "ωB97M-V in C-PCM": 133.0}], "agreement": {"margin": 4.0, "all methods": {"on_each_member's_sign": {"agree": 7, "disagree": 0}, "on_each_pair's_order": {"agree": 7, "disagree": 12, "too_close_to_tell": 2}}, "PBE0-D3(BJ) against ωB97M-V": {"on_each_member's_sign": {"agree": 7, "disagree": 0}, "on_each_pair's_order": {"agree": 15, "disagree": 1, "too_close_to_tell": 5}, "mean_difference": -12.6, "mean_absolute_difference_as_percent_of_the_mean_size": 10.2, "mean_absolute_difference_in_changes_between_members_as_percent_of_their_mean_size": 51.1}, "r²SCAN-D4 against ωB97M-V": {"on_each_member's_sign": {"agree": 7, "disagree": 0}, "on_each_pair's_order": {"agree": 12, "disagree": 5, "too_close_to_tell": 4}, "mean_difference": -35.4, "mean_absolute_difference_as_percent_of_the_mean_size": 28.6, "mean_absolute_difference_in_changes_between_members_as_percent_of_their_mean_size": 129.3}, "LC-ωPBE-D3(BJ) against ωB97M-V": {"on_each_member's_sign": {"agree": 7, "disagree": 0}, "on_each_pair's_order": {"agree": 13, "disagree": 4, "too_close_to_tell": 4}, "mean_difference": 13.2, "mean_absolute_difference_as_percent_of_the_mean_size": 10.8, "mean_absolute_difference_in_changes_between_members_as_percent_of_their_mean_size": 70.6}, "ωB97M-V in C-PCM against ωB97M-V": {"on_each_member's_sign": {"agree": 7, "disagree": 0}, "on_each_pair's_order": {"agree": 17, "disagree": 0, "too_close_to_tell": 4}, "mean_difference": 0.571, "mean_absolute_difference_as_percent_of_the_mean_size": 2.8, "mean_absolute_difference_in_changes_between_members_as_percent_of_their_mean_size": 27.3}, "CCSD(T) against ωB97M-V": {"on_each_member's_sign": {"agree": 6, "disagree": 0}, "on_each_pair's_order": {"agree": 11, "disagree": 0, "too_close_to_tell": 4}, "mean_difference": 10.5, "mean_absolute_difference_as_percent_of_the_mean_size": 11.7, "mean_absolute_difference_in_changes_between_members_as_percent_of_their_mean_size": 64.8}}}, {"quantity": "the free energy of the whole reaction with the neutral reagent, between separate molecules with no explicit water at 25 °C, in kJ/mol", "methods_and_checks": ["Each cluster is a free molecule, whose name gives the bond that breaks after a dash, or as atoms 1 and 2 of its SMILES, and one step's rate isn't a film's etch rate. The functionals' values are def2-TZVPD single points by PySCF 2.15.1, in SMD water unless another continuum is named, on B3LYP-D4's structures, which a learned potential proposed, and with B3LYP-D4's vibrations. Any CCSD(T) is Psi4 1.11's DLPNO, with MP2's correction to the basis limit and ωB97M-V's solvation. The separate reactants are the cluster alone, and the etchant with its waters, each at 1 mol/L but for water, which is pure.", "Against eight measured equilibria, ωB97M-V's net reactions are 28 kJ/mol (109%) too favourable for the four in which HF replaces a borate's OH, and 6 (47%) off on average for the rest.", {"for": ["HF"], "about": "Against the NBS tables (Wagman et al., J. Phys. Chem. Ref. Data 11, Suppl. 2, 1982), ωB97M-V in SMD hydrates a lone HF 14 kJ/mol (43%) too weakly, and a water 4 kJ/mol (16%) too strongly, which by itself makes the side with HF too high."}], "members": [{"member": "water", "ωB97M-V": -20.1, "PBE0-D3(BJ)": -14.7, "r²SCAN-D4": -26.6, "LC-ωPBE-D3(BJ)": -16.1, "CCSD(T)": -17.6, "ωB97M-V in C-PCM": -25.1}, {"member": "HF", "ωB97M-V": -44.3, "PBE0-D3(BJ)": -36.2, "r²SCAN-D4": -51.0, "LC-ωPBE-D3(BJ)": -39.1, "CCSD(T)": -37.8, "ωB97M-V in C-PCM": -46.0}, {"member": "H₂O₂, as an oxidant", "ωB97M-V": -377.6, "PBE0-D3(BJ)": -373.0, "r²SCAN-D4": -375.8, "LC-ωPBE-D3(BJ)": -378.1, "CCSD(T)": -388.0, "ωB97M-V in C-PCM": -372.7}, {"member": "peracetic acid, as an oxidant", "ωB97M-V": -381.0, "PBE0-D3(BJ)": -374.0, "r²SCAN-D4": -369.7, "LC-ωPBE-D3(BJ)": -382.5, "CCSD(T)": -388.6, "ωB97M-V in C-PCM": -374.1}], "agreement": {"margin": 4.0, "all methods": {"on_each_member's_sign": {"agree": 4, "disagree": 0}, "on_each_pair's_order": {"agree": 5, "disagree": 1}}, "PBE0-D3(BJ) against ωB97M-V": {"on_each_member's_sign": {"agree": 4, "disagree": 0}, "on_each_pair's_order": {"agree": 5, "disagree": 0, "too_close_to_tell": 1}, "mean_difference": 6.28, "mean_absolute_difference_as_percent_of_the_mean_size": 3.0, "mean_absolute_difference_in_changes_between_members_as_percent_of_their_mean_size": 0.9}, "r²SCAN-D4 against ωB97M-V": {"on_each_member's_sign": {"agree": 4, "disagree": 0}, "on_each_pair's_order": {"agree": 5, "disagree": 0, "too_close_to_tell": 1}, "mean_difference": -0.025, "mean_absolute_difference_as_percent_of_the_mean_size": 3.2, "mean_absolute_difference_in_changes_between_members_as_percent_of_their_mean_size": 4.4}, "LC-ωPBE-D3(BJ) against ωB97M-V": {"on_each_member's_sign": {"agree": 4, "disagree": 0}, "on_each_pair's_order": {"agree": 5, "disagree": 0, "too_close_to_tell": 1}, "mean_difference": 1.8, "mean_absolute_difference_as_percent_of_the_mean_size": 1.4, "mean_absolute_difference_in_changes_between_members_as_percent_of_their_mean_size": 1.7}, "CCSD(T) against ωB97M-V": {"on_each_member's_sign": {"agree": 4, "disagree": 0}, "on_each_pair's_order": {"agree": 5, "disagree": 0, "too_close_to_tell": 1}, "mean_difference": -2.25, "mean_absolute_difference_as_percent_of_the_mean_size": 3.3, "mean_absolute_difference_in_changes_between_members_as_percent_of_their_mean_size": 4.3}, "ωB97M-V in C-PCM against ωB97M-V": {"on_each_member's_sign": {"agree": 4, "disagree": 0}, "on_each_pair's_order": {"agree": 5, "disagree": 0, "too_close_to_tell": 1}, "mean_difference": 1.28, "mean_absolute_difference_as_percent_of_the_mean_size": 2.2, "mean_absolute_difference_in_changes_between_members_as_percent_of_their_mean_size": 3.0}}}]}